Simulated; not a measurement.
{"material": "Sb(0001) on LaGaO₃(120) (orthorhombic perovskite structure)", "family": "metal films on oxides and halides", "design": {"metal": "Sb(0001)", "substrate": "LaGaO3(120)"}, "interface": "Sb(0001) on LaGaO₃(120) (orthorhombic perovskite structure)", "metal_structure": "α-arsenic", "model": "A clean film on a clean face, at 0 K. It is strained to a common cell with at least six of its atoms to a layer, and never to a smaller one or a multiple of that, even where the two lattices match, so it usually meets the face at many different sites. The work of adhesion is the work to part them, or twice the metal's surface energy if that is less. The contact angle follows from it by the Young–Dupré equation.", "method": "r²SCAN+rVV10 with PAW at 450 eV, in the DFT code. The learned potential PET-MAD searched for the face's reconstruction and the film's placing, and DFT relaxed the lowest that it found, with the ceramic's lower half held and the film's outer layers rigid. There is no dipole correction. Each material's crystal and surface energy, and an insulator's band edges, were calculated once beforehand, and aren't among this design's timed runs.", "check_against_measurements": {"summary": "The work of adhesion was compared with published wetting, mostly read at second hand (Harding 1970, Ogino 1973, Li 1992, Gladkikh 2015, and others). Nearly all is of liquid drops, whose works were divided by 0.78, the median ratio of the liquids' measured tensions to the calculated surface energies. On 46 pairs, changes were 0.73 J/m² off, against 0.84 for predicting none, but changes of substrate alone were no better than predicting none, and Fe, Co and Ni on silica came out about 1 J/m² too low. So the least change is supported only for a change of metal. A single contact angle, fitted to all pairs, does better, at 0.60. Pairs that reacted in the laboratory were left out, though some are allowed here, such as Ti on MgO. The angle was not scored, and the height and the barrier are unchecked. Three pairs that were found later, on Y₂O₃ and BaTiO₃, were missed by 0.4 to 0.6 J/m², and leave those figures nearly as they are. Only 16 of the listed crystals were compared, so the rest are unchecked, as are films of Sb, Bi and compounds.", "properties": {"work of adhesion": {"bar": "missed, with an error in a change of 0.73 J/m² where at most 0.45 was allowed, and 73% of signs right where 80% were needed", "least_change_taken_as_resolved": "0.8 J/m²"}}, "failed": {"a work of adhesion's change between two substrates": "an error in a change of 0.68 J/m², against a bar of 0.45 and 0.60 for predicting no change"}}, "known_limit": "The work to part is the strained film's, while the metal's surface energy is the unstrained one. The contact angle, the cap on the work of adhesion and any interface energy therefore mix the two, and may be biased where the strain changes the film's area by over 5%, as it does in this cell. The size of that bias wasn't calculated.", "warnings": ["To fit the cell, the film is strained by over 7% in one direction, far more than a thick film would hold. The work to part is that strained film's, while the metal's surface energy, which sets the contact angle and caps the work of adhesion, is the unstrained one."], "work_of_adhesion_J_per_m2": 0.41, "work_to_part_J_per_m2": 0.41, "work_to_part_before_sides_relax_J_per_m2": 0.5, "work_to_part_by_PET_MAD_J_per_m2": 0.22, "contact_angle_degrees": 70, "metal_surface_energy_J_per_m2": 0.3, "ceramic_surface_energy_mean_of_both_faces_J_per_m2": 1.56, "first_layer_above_highest_ceramic_atom_angstrom": 1.98, "first_layer_to_nearest_ceramic_atom": {"Sb–O": {"least_angstrom": 2.31, "mean_angstrom": 3.33}, "Sb–La": {"least_angstrom": 3.48, "mean_angstrom": 3.98}, "Sb–Ga": {"least_angstrom": 3.17, "mean_angstrom": 4.08}}, "in_the_top_angstrom_of_a_cell_of_the_bare_face": "2 O and 1 La", "area_angstrom2": 147.9, "film_principal_strains": [-0.016, -0.0733], "angle_as_laid_between_film_shortest_in_plane_bond_and_face_shortest_repeat_degrees": 19.2, "k_mesh": [3, 2, 1], "electron_barrier_with_HSE06_edges_eV": 2.27, "ceramic_HSE06_gap_on_its_mesh_eV": 5.53, "barrier_range_over_the_middle_atoms_eV": 0.39, "barrier_definition": "The bulk's HSE06 conduction edge, lined up on the electrostatic potential at the slab's middle atoms, less the slab's r²SCAN+rVV10 Fermi level. The range is the span of those atoms' line-ups. That span is between single sites of a thin, relaxed slab, and isn't the mean's error. In 173 test designs the innermost atoms alone moved the mean by at most about 0.25 eV.", "bulk_HSE06_and_r2SCAN_edges_seconds_on_16_CPUs": 175, "crystals": ["LaGaO₃ is indexed in Pnma, with a = 5.481 Å, b = 7.755 Å, c = 5.508 Å, as DFT relaxed it. It started from the Crystallography Open Database's entry 1526869, which PET-MAD relaxed first.", "Sb is indexed in R-3m, with a = 4.328 Å, c = 11.344 Å, as DFT relaxed it. It started from the Crystallography Open Database's entry 9009655, which PET-MAD relaxed first."], "structure_relaxed_by_PET_MAD": {"cell_angstrom": [[0.0, -11.015, 0.0], [13.428, -5.508, 0.0], [0.0, 0.0, 32.674]], "elements": ["O", "O", "O", "O", "La", "La", "O", "O", "Ga", "Ga", "Ga", "Ga", "O", "O", "La", "La", "O", "O", "O", "O", "O", "O", "O", "O", "La", "La", "O", "O", "Ga", "Ga", "Ga", "Ga", "O", "O", "La", "La", "O", "O", "O", "O", "O", "O", "O", "O", "La", "La", "O", "O", "Ga", "Ga", "Ga", "Ga", "O", "O", "La", "La", "O", "O", "O", "O", "O", "O", "O", "O", "La", "La", "O", "O", "Ga", "Ga", "Ga", "Ga", "O", "O", "La", "La", "O", "O", "O", "O", "O", "O", "O", "O", "La", "La", "O", "O", "Ga", "Ga", "Ga", "Ga", "O", "O", "La", "La", "O", "O", "O", "O", "O", "O", "O", "O", "La", "La", "O", "O", "Ga", "Ga", "Ga", "Ga", "O", "O", "La", "La", "O", "O", "O", "O", "Sb", "Sb", "Sb", "Sb", "Sb", "Sb", "Sb", "Sb", "Sb", "Sb", "Sb", "Sb", "Sb", "Sb", "Sb", "Sb", "Sb", "Sb", "Sb", "Sb", "Sb", "Sb", "Sb", "Sb", "Sb", "Sb", "Sb", "Sb", "Sb", "Sb", "Sb", "Sb", "Sb", "Sb", "Sb", "Sb", "Sb", "Sb", "Sb", "Sb", "Sb", "Sb", "Sb", "Sb", "Sb", "Sb", "Sb", "Sb", "Sb", "Sb", "Sb", "Sb", "Sb", "Sb", "Sb", "Sb", "Sb", "Sb", "Sb", "Sb"], "positions_angstrom": [[0.928, -10.467, 5.5], [0.928, -4.96, 5.5], [7.696, -6.348, 5.714], [7.696, -11.856, 5.714], [12.381, -11.078, 6.384], [12.381, -5.571, 6.384], [5.854, -8.69, 6.558], [5.854, -3.182, 6.558], [2.276, -11.017, 6.522], [2.276, -5.51, 6.522], [9.007, -10.996, 6.577], [9.007, -5.488, 6.577], [12.558, -7.869, 6.55], [12.558, -13.376, 6.55], [5.738, -5.466, 6.486], [5.738, -10.974, 6.486], [10.232, -9.651, 6.61], [10.232, -15.158, 6.61], [3.614, -6.738, 6.776], [3.614, -12.245, 6.776], [3.11, -9.562, 7.332], [3.11, -4.055, 7.332], [9.995, -6.82, 7.437], [9.995, -12.328, 7.437], [1.03, -8.344, 7.899], [1.03, -2.836, 7.899], [7.839, -10.518, 8.012], [7.839, -5.01, 8.012], [11.181, -8.312, 7.809], [11.181, -13.82, 7.809], [4.472, -8.256, 7.796], [4.472, -2.749, 7.796], [1.145, -5.961, 8.016], [1.145, -11.468, 8.016], [7.838, -8.142, 7.903], [7.838, -13.65, 7.903], [12.377, -9.79, 8.467], [12.377, -15.297, 8.467], [5.805, -6.91, 8.588], [5.805, -12.418, 8.588], [5.314, -9.747, 8.983], [5.314, -4.24, 8.983], [12.2, -6.974, 9.093], [12.2, -12.481, 9.093], [3.333, -10.997, 9.54], [3.333, -5.489, 9.54], [10.034, -8.672, 9.405], [10.034, -14.179, 9.405], [6.705, -10.996, 9.611], [6.705, -5.488, 9.611], [13.41, -11.033, 9.59], [13.41, -5.526, 9.59], [3.364, -7.87, 9.445], [3.364, -2.363, 9.445], [10.17, -5.545, 9.649], [10.17, -11.053, 9.649], [1.176, -9.518, 10.022], [1.176, -4.01, 10.022], [8.091, -6.764, 10.165], [8.091, -12.271, 10.165], [7.585, -9.538, 10.596], [7.588, -4.015, 10.583], [1.059, -6.778, 10.691], [1.03, -1.285, 10.694], [5.462, -8.314, 11.009], [5.461, -2.792, 11.0], [12.304, -10.621, 11.209], [12.291, -5.134, 11.208], [2.238, -8.298, 11.096], [2.23, -2.784, 11.09], [8.964, -8.249, 11.052], [8.974, -13.733, 11.059], [5.637, -5.913, 11.261], [5.629, -11.429, 11.243], [12.317, -8.226, 11.113], [12.325, -13.761, 11.103], [3.476, -9.73, 11.542], [3.499, -4.202, 11.575], [10.291, -6.955, 11.67], [10.335, -12.474, 11.644], [9.902, -9.624, 12.097], [9.914, -4.12, 12.09], [3.305, -7.053, 12.239], [3.272, -1.522, 12.196], [7.84, -10.869, 12.782], [7.859, -5.444, 12.639], [1.093, -8.768, 12.664], [1.099, -3.254, 12.7], [11.213, -10.992, 12.84], [11.172, -5.483, 12.875], [4.463, -11.037, 12.831], [4.517, -5.545, 12.882], [7.854, -7.786, 12.688], [7.929, -13.314, 12.765], [1.207, -5.647, 12.853], [1.169, -11.152, 12.871], [5.64, -9.538, 13.214], [5.777, -4.08, 13.277], [12.429, -6.888, 13.306], [12.462, -12.399, 13.306], [12.088, -9.562, 13.947], [12.103, -15.064, 13.942], [5.475, -6.881, 14.07], [5.403, -12.365, 13.999], [9.957, -8.206, 14.196], [9.993, -13.657, 14.202], [3.112, -10.584, 14.123], [3.157, -5.072, 14.133], [6.668, -8.259, 14.107], [6.654, -2.666, 14.095], [13.36, -8.262, 14.162], [13.402, -13.782, 14.131], [9.755, -5.891, 14.119], [9.841, -11.414, 14.088], [3.345, -8.299, 14.334], [3.296, -2.781, 14.283], [7.954, -9.266, 14.892], [7.869, -3.046, 15.4], [1.304, -7.401, 14.984], [1.264, -1.876, 15.0], [3.863, -17.674, 17.579], [2.671, -13.977, 17.674], [1.213, -9.995, 17.318], [-0.225, -17.226, 17.417], [7.872, -18.195, 17.345], [6.522, -14.413, 17.192], [5.161, -21.507, 17.251], [11.958, -18.809, 17.338], [10.579, -14.857, 17.509], [9.322, -22.14, 17.336], [4.454, -15.427, 19.292], [3.043, -11.444, 18.976], [1.612, -18.712, 19.027], [0.269, -14.835, 18.993], [8.29, -15.833, 18.937], [7.005, -12.042, 18.783], [5.739, -19.269, 18.995], [12.441, -16.46, 18.926], [11.034, -23.555, 19.159], [9.709, -19.731, 18.91], [3.567, -20.256, 21.882], [2.224, -16.401, 21.882], [0.882, -12.546, 21.882], [-0.461, -8.69, 21.882], [7.596, -20.807, 21.882], [6.253, -16.952, 21.882], [4.91, -13.096, 21.882], [11.624, -21.358, 21.882], [10.281, -17.502, 21.882], [8.938, -13.647, 21.882], [4.015, -17.87, 23.393], [2.672, -14.014, 23.393], [1.329, -10.159, 23.393], [-0.014, -17.319, 23.393], [8.043, -18.42, 23.393], [6.7, -14.565, 23.393], [5.358, -21.725, 23.393], [12.072, -18.971, 23.393], [10.729, -15.116, 23.393], [9.386, -22.276, 23.393], [4.462, -15.483, 25.664], [3.12, -11.628, 25.664], [1.777, -18.787, 25.664], [0.434, -14.932, 25.664], [8.491, -16.034, 25.664], [7.148, -12.178, 25.664], [5.805, -19.338, 25.664], [12.519, -16.584, 25.664], [11.176, -23.744, 25.664], [9.834, -19.889, 25.664], [3.567, -20.256, 27.174], [2.224, -16.401, 27.174], [0.882, -12.546, 27.174], [-0.461, -8.69, 27.174], [7.596, -20.807, 27.174], [6.253, -16.952, 27.174], [4.91, -13.096, 27.174], [11.624, -21.358, 27.174], [10.281, -17.502, 27.174], [8.938, -13.647, 27.174]]}, "structure_relaxed_by_DFT": {"cell_angstrom": [[0.0, -11.015, 0.0], [13.428, -5.508, 0.0], [0.0, 0.0, 32.674]], "elements": ["O", "O", "O", "O", "La", "La", "O", "O", "Ga", "Ga", "Ga", "Ga", "O", "O", "La", "La", "O", "O", "O", "O", "O", "O", "O", "O", "La", "La", "O", "O", "Ga", "Ga", "Ga", "Ga", "O", "O", "La", "La", "O", "O", "O", "O", "O", "O", "O", "O", "La", "La", "O", "O", "Ga", "Ga", "Ga", "Ga", "O", "O", "La", "La", "O", "O", "O", "O", "O", "O", "O", "O", "La", "La", "O", "O", "Ga", "Ga", "Ga", "Ga", "O", "O", "La", "La", "O", "O", "O", "O", "O", "O", "O", "O", "La", "La", "O", "O", "Ga", "Ga", "Ga", "Ga", "O", "O", "La", "La", "O", "O", "O", "O", "O", "O", "O", "O", "La", "La", "O", "O", "Ga", "Ga", "Ga", "Ga", "O", "O", "La", "La", "O", "O", "O", "O", "Sb", "Sb", "Sb", "Sb", "Sb", "Sb", "Sb", "Sb", "Sb", "Sb", "Sb", "Sb", "Sb", "Sb", "Sb", "Sb", "Sb", "Sb", "Sb", "Sb", "Sb", "Sb", "Sb", "Sb", "Sb", "Sb", "Sb", "Sb", "Sb", "Sb", "Sb", "Sb", "Sb", "Sb", "Sb", "Sb", "Sb", "Sb", "Sb", "Sb", "Sb", "Sb", "Sb", "Sb", "Sb", "Sb", "Sb", "Sb", "Sb", "Sb", "Sb", "Sb", "Sb", "Sb", "Sb", "Sb", "Sb", "Sb", "Sb", "Sb"], "positions_angstrom": [[0.928, -10.467, 5.5], [0.928, -4.96, 5.5], [7.696, -6.348, 5.714], [7.696, -11.856, 5.714], [12.381, -11.078, 6.384], [12.381, -5.571, 6.384], [5.854, -8.69, 6.558], [5.854, -3.182, 6.558], [2.276, -11.017, 6.522], [2.276, -5.51, 6.522], [9.007, -10.996, 6.577], [9.007, -5.488, 6.577], [12.558, -7.869, 6.55], [12.558, -13.376, 6.55], [5.738, -5.466, 6.486], [5.738, -10.974, 6.486], [10.232, -9.651, 6.61], [10.232, -15.158, 6.61], [3.614, -6.738, 6.776], [3.614, -12.245, 6.776], [3.11, -9.562, 7.332], [3.11, -4.055, 7.332], [9.995, -6.82, 7.437], [9.995, -12.328, 7.437], [1.03, -8.344, 7.899], [1.03, -2.836, 7.899], [7.839, -10.518, 8.012], [7.839, -5.01, 8.012], [11.181, -8.312, 7.809], [11.181, -13.82, 7.809], [4.472, -8.256, 7.796], [4.472, -2.749, 7.796], [1.145, -5.961, 8.016], [1.145, -11.468, 8.016], [7.838, -8.142, 7.903], [7.838, -13.65, 7.903], [12.377, -9.79, 8.467], [12.377, -15.297, 8.467], [5.805, -6.91, 8.588], [5.805, -12.418, 8.588], [5.314, -9.747, 8.983], [5.314, -4.24, 8.983], [12.2, -6.974, 9.093], [12.2, -12.481, 9.093], [3.333, -10.997, 9.54], [3.333, -5.489, 9.54], [10.034, -8.672, 9.405], [10.034, -14.179, 9.405], [6.705, -10.996, 9.611], [6.705, -5.488, 9.611], [13.41, -11.033, 9.59], [13.41, -5.526, 9.59], [3.364, -7.87, 9.445], [3.364, -2.363, 9.445], [10.17, -5.545, 9.649], [10.17, -11.053, 9.649], [1.176, -9.518, 10.022], [1.176, -4.01, 10.022], [8.091, -6.764, 10.165], [8.091, -12.271, 10.165], [7.585, -9.541, 10.59], [7.588, -4.021, 10.582], [1.062, -6.772, 10.685], [1.038, -1.282, 10.676], [5.486, -8.302, 11.015], [5.483, -2.784, 11.02], [12.298, -10.617, 11.191], [12.293, -5.124, 11.193], [2.247, -8.288, 11.083], [2.242, -2.782, 11.08], [8.969, -8.248, 11.052], [8.976, -13.738, 11.054], [5.634, -5.918, 11.251], [5.626, -11.434, 11.227], [12.332, -8.238, 11.115], [12.335, -13.765, 11.104], [3.479, -9.725, 11.537], [3.505, -4.205, 11.562], [10.306, -6.956, 11.66], [10.333, -12.469, 11.638], [9.898, -9.629, 12.089], [9.916, -4.124, 12.074], [3.305, -7.043, 12.224], [3.274, -1.515, 12.18], [7.842, -10.89, 12.775], [7.851, -5.444, 12.653], [1.081, -8.763, 12.639], [1.09, -3.243, 12.675], [11.215, -10.987, 12.824], [11.179, -5.482, 12.854], [4.466, -11.038, 12.811], [4.51, -5.546, 12.861], [7.846, -7.78, 12.671], [7.921, -13.329, 12.756], [1.213, -5.628, 12.841], [1.183, -11.136, 12.826], [5.667, -9.559, 13.194], [5.794, -4.101, 13.264], [12.459, -6.857, 13.287], [12.482, -12.377, 13.288], [12.084, -9.528, 13.901], [12.098, -15.04, 13.917], [5.465, -6.907, 14.044], [5.414, -12.388, 13.949], [9.973, -8.202, 14.195], [10.004, -13.668, 14.177], [3.126, -10.578, 14.103], [3.162, -5.057, 14.115], [6.675, -8.268, 14.097], [6.66, -2.686, 14.109], [13.364, -8.24, 14.15], [13.404, -13.77, 14.114], [9.768, -5.891, 14.1], [9.857, -11.424, 14.078], [3.347, -8.304, 14.322], [3.306, -2.776, 14.286], [7.97, -9.268, 14.869], [7.888, -3.042, 15.404], [1.317, -7.406, 14.949], [1.278, -1.894, 14.995], [3.83, -17.599, 17.625], [2.632, -13.925, 17.7], [1.149, -9.995, 17.333], [-0.222, -17.165, 17.413], [7.816, -18.16, 17.301], [6.468, -14.416, 17.19], [5.152, -21.462, 17.236], [11.93, -18.791, 17.324], [10.579, -14.876, 17.468], [9.234, -22.112, 17.254], [4.43, -15.357, 19.341], [3.027, -11.39, 18.954], [1.57, -18.688, 19.015], [0.237, -14.801, 18.998], [8.272, -15.811, 18.88], [6.965, -12.035, 18.747], [5.717, -19.23, 18.973], [12.397, -16.459, 18.933], [10.977, -23.524, 19.057], [9.651, -19.731, 18.82], [3.573, -20.265, 21.75], [2.23, -16.409, 21.75], [0.887, -12.554, 21.75], [-0.455, -8.699, 21.75], [7.602, -20.815, 21.75], [6.259, -16.96, 21.75], [4.916, -13.105, 21.75], [11.63, -21.366, 21.75], [10.287, -17.511, 21.75], [8.944, -13.656, 21.75], [4.021, -17.878, 23.26], [2.678, -14.023, 23.26], [1.335, -10.167, 23.26], [-0.008, -17.327, 23.26], [8.049, -18.429, 23.26], [6.706, -14.574, 23.26], [5.364, -21.733, 23.26], [12.078, -18.98, 23.26], [10.735, -15.124, 23.26], [9.392, -22.284, 23.26], [4.468, -15.491, 25.531], [3.126, -11.636, 25.531], [1.783, -18.796, 25.531], [0.44, -14.941, 25.531], [8.497, -16.042, 25.531], [7.154, -12.187, 25.531], [5.811, -19.347, 25.531], [12.525, -16.593, 25.531], [11.182, -23.753, 25.531], [9.84, -19.897, 25.531], [3.573, -20.265, 27.041], [2.23, -16.409, 27.041], [0.887, -12.554, 27.041], [-0.455, -8.699, 27.041], [7.602, -20.815, 27.041], [6.259, -16.96, 27.041], [4.916, -13.105, 27.041], [11.63, -21.366, 27.041], [10.287, -17.511, 27.041], [8.944, -13.656, 27.041]]}, "notes_on_the_results": {"warnings": ["The ceramic's highest atom, from which the height is taken, is one O that stands 0.31 Å higher than the top of the bare face. It needn't have risen alone."]}, "run_times": ["search of a film's placings with PET-MAD (180 atoms): 182 s on 16 vCPUs (AMD EPYC).", "r²SCAN+rVV10 relaxation of a slab, 5 runs (60 to 180 atoms): 43 to 570 s each on 16 vCPUs (AMD EPYC).", "r²SCAN+rVV10 levels of a slab (180 atoms): 195 s on 16 vCPUs (AMD EPYC)."]}